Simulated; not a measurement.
{"formula": "Ca3Al2P4", "space_group": "C2/c", "property": "point defect", "of": {"defect": "Li on Ca's site", "site": ["Ca", "8f", 0.1206, 0.3708, 0.972]}, "method": {"name": "DD-RSH-CAM supercell at one k-point, with the atoms held where r²SCAN left them after a search in PBEsol, and corrected for its size", "program": "VASP 6.6.1, with our DFT code for the band gap and the permittivities, and pydefect 0.10.1 for the correction", "known_error": "Four deep acceptors' levels were 0.4 to 1.2 eV deeper than measured."}, "notes": ["Only the nearest neighbours are listed, so longer bonds may be left out.", "A shallow level's depth isn't the hybrid's own, since the model takes its mass and permittivity from the study in r²SCAN.", "The remaining notes are on the crystal's structure and ground state.", "The gap in r²SCAN is typically 20 to 30% too narrow, by our tests."], "caution": "Some of these results are doubtful; see the notes after them.", "values": {"host_band_gap_eV": 2.12, "stable_charges": [0, -1], "transition_levels": [{"charges": "0/-1", "above_valence_band_eV": 0.02, "below_conduction_band_eV": 2.1, "kind": "shallow acceptor"}]}, "structure": {"cell": {"a": 12.631, "b": 9.821, "c": 6.46, "beta": 90.39}, "sites": [["Ca", "4e", 0, 0.0986, 0.25], ["Ca", "8f", 0.1206, 0.3708, 0.972], ["Al", "8f", 0.2037, 0.124, 0.5892], ["P", "8f", 0.1136, 0.3281, 0.4765], ["P", "8f", 0.1558, 0.0859, 0.9359]], "relaxed_in": "r²SCAN", "starting_structure": "a calculated one from the Materials Project"}, "ground_state": {"method": "r²SCAN", "program": "our DFT code", "energy_above_hull_meV_per_atom": 0, "magnetic_order": "none"}, "notes_on_the_results": {"notes": ["Charges from +1 to −1 were calculated, in a supercell of 54 atoms whose images lie 9.8 Å apart. There, at one mean-value k-point, away from Γ, VASP relaxed ten defect structures with PBEsol, and then, with r²SCAN, the best at each charge that the defect held. A relaxation stops, often at its first step in the second functional, once it is predicted to gain under 4 meV more in the first or 8 meV in the second, and that gain is counted. One that runs out of steps may have up to 50 meV left. The size correction (after Kumagai and Oba) uses a static permittivity of 14 to 22 by axis. Of two sites it is on the one that is lowest at a charge of −1, by 0.01 eV in PBEsol. Its other charges were started only there, and on another site its levels may differ.", "VASP then ran DD-RSH-CAM on two of the defect's structures and on the perfect cell, with the atoms held. Those are the states that were stable in r²SCAN or might become so, and the hybrid hasn't tested any other charge. The valence-band top is the perfect cell's highest level, moved by r²SCAN's step from its k-point to the true top, and the gap of 2.1 eV is DD-RSH-CAM's by our DFT code. DD-RSH-CAM's share of exact exchange falls from 100% at short range to 13% at long range, which is the inverse of the crystal's electronic permittivity, and is half way between at 0.4 Å.", "As the Fermi level rises through the gap, the defect's charge goes from 0 to −1. (0/−1) is shallow: no deeper state of its hole was found, and a hydrogen-like model with a calculated band mass of 0.4 free-electron masses binds it by roughly 0.021 eV. No positive state was found to be stable in the gap.", "Counting from the valence-band top, the study from r²SCAN's energies, in HSE06's gap of 1.9 eV, has (0/−1) shallow, about 0.021 eV from the valence-band top by a hydrogen-like model.", "At a charge of −1, it has 4 P at 2.64 to 3.31 Å and 1 Al at 3.26 Å, where Ca had 6 P at 2.84 to 3.29 Å and 1 Al at 3.36 Å (of which 2 P are now 3.23 to 3.48 Å away), and lies 0.3 Å off the site.", "In DD-RSH-CAM some of the charge is in a band at a charge of 0, so that state is left out.", "These further numbers aren't settled. A state at a charge of 0 isn't counted, since some of the charge is in a band. If it is counted, then by DD-RSH-CAM's own states, at 0 and −1, (0/−1) lies 0.04 eV above the valence-band top. The energy of so spread a hole depends on the cell. At its one k-point, the perfect crystal's highest filled level lies 0.31 eV below the valence-band top, and the hole gains up to 0.22 eV by exchange with itself."]}, "run_times": {"this_property": ["Our DFT code, r²SCAN DFPT permittivity and Born charges with their ground state (18 atoms, 48 k-points, further k-points of its own for the field's response): 70 s on 16 vCPUs (AMD EPYC).", "Our DFT code, RPA@r²SCAN dielectric matrix at one q-point with its ground state (18 atoms, 2 k-points, 1,671 empty bands, 150 eV screening cutoff): 50 s on 16 vCPUs (AMD EPYC).", "Our DFT code, DD-RSH-CAM single point (18 atoms, 36 k-points): 3.0 min on 16 vCPUs (AMD EPYC).", "Our DFT code, DD-RSH-CAM's screened stand-in single point with band energies (18 atoms, 36 k-points, bands at 1 k-point): 2.1 min on 16 vCPUs (AMD EPYC).", "Our DFT code, r²SCAN single point (18 atoms, 24 k-points): 9 s on 4 vCPUs (Intel Xeon Platinum 8375C).", "Our DFT code, HSE06 single point with band energies (18 atoms, 36 k-points, bands at 1 k-point): 3.3 min on 16 vCPUs (AMD EPYC).", "Our DFT code, r²SCAN single point with band energies (18 atoms, 50 k-points, bands at 4 k-points): 17 s on 4 vCPUs (Intel Xeon 6975P-C).", "Our DFT code, r²SCAN DFPT Γ-point phonons, permittivity and Born charges with their ground state (18 atoms, 48 k-points, further k-points of its own for the field's response): 5.5 min on 4 vCPUs (Intel Xeon 6975P-C).", "pydefect, finite-size charge corrections, 10 runs: 2 to 3 s each on 4 vCPUs (AMD EPYC), summing to 29 s.", "Its runs, timed or not, include those on the perfect crystal, and the semilocal search for the defect's structures."]}}